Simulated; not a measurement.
{"formula": "TlPdNpS3", "space_group": "P2_1/m", "property": "band gap", "method": {"name": "HSE06, without phonons or spin–orbit coupling", "program": "dft", "known_error": "In our tests HSE06 left no gap in two magnets that are measured to have one of about 1 eV or more."}, "notes": ["The calculation keeps the crystal's symmetry, so it could miss a gap that needs orbitals or charges to order, or atoms to pair.", "The remaining notes are on the crystal's structure and ground state.", "A partly filled 5f shell has several states in r²SCAN, and a calculation can end in one that is up to 0.1 eV per atom above the lowest, with another gap and another ranking of the magnetic orders.", "The ground state's moments on neptunium are the spins alone, without the orbital moments that spin–orbit coupling brings. The real moments on neptunium, and their order, may be quite different, or they may vanish.", "r²SCAN puts the filled 5f levels of neptunium too high and the empty ones too low, which can close a gap.", "r²SCAN+rVV10 can give a metal moments that are too large, or that the real one lacks, and can choose the wrong order."], "values": {"band_gap_eV": 0.0}, "structure": {"cell": {"a": 8.409, "b": 4.111, "c": 8.988, "beta": 105.75}, "sites": [["Tl", "2e", 0.1918, 0.25, 0.2334], ["Pd", "2e", 0.0985, 0.25, 0.5668], ["Np", "2e", 0.6822, 0.25, 0.1582], ["S", "2e", 0.1207, 0.25, 0.868], ["S", "2e", 0.5401, 0.25, 0.8455], ["S", "2e", 0.7864, 0.25, 0.465]], "relaxed_in": "r²SCAN+rVV10", "starting_structure": "a calculated one from the Alexandria database"}, "ground_state": {"method": "r²SCAN+rVV10", "program": "dft", "energy_above_hull_meV_per_atom": 103, "band_gap_eV": 0.0, "band_gap_with_spin_orbit_eV": 0.0, "magnetic_order": "antiferromagnetic"}, "notes_on_the_results": {"notes": ["The moments change markedly in HSE06: one on Np is 2.98 μB and has turned over, against 2.97 μB in r²SCAN+rVV10."]}, "run_times": {"this_property": ["HSE06 single point with band energies, 2 runs (12 atoms, 48 k-points, bands at 7 k-points, spin-polarised): 18 to 28 min each on 16 vCPUs (Intel Xeon).", "PBEsol+U single point, 4 runs (12 atoms, 12 k-points, spin-polarised): 23 to 70 s each on 4 vCPUs (Intel Xeon), summing to 2.9 min.", "PBEsol+U search for the lowest filling of the orbitals (12 atoms, 12 k-points, spin-polarised, light settings): 5.2 min on 4 vCPUs (Intel Xeon).", "Together these used 13 vCPU-hours."]}}